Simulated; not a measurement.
{"formula": "AuRhS2", "space_group": "R-3m", "property": "band gap under pressure", "method": {"name": "r²SCAN, from cells of slightly less and more volume with the shape and atoms relaxed, at 0 K", "program": "dft", "known_error": "In our tests of r²SCAN on nine mostly stiff crystals without moments, the gap's dE/d ln V was on average 1.0 eV from the measured one and its dE/dP 7 meV per GPa, though a soft crystal's error per GPa can be many times that."}, "notes": ["The slopes leave out spin–orbit coupling, which can change them."], "caution": "Some of these results are doubtful; see the notes after them.", "values": {"gap_slope_with_pressure_meV_per_GPa": -3.1, "gap_slope_with_log_volume_eV": 0.33, "least_direct_gap_slope_with_log_volume_eV": 0.26, "hydrostatic_bulk_modulus_GPa": 107}, "structure": {"cell": {"a": 3.548, "c": 20.897}, "sites": [["Au", "3a", 0, 0, 0], ["Rh", "3b", 0, 0, 0.5], ["S", "6c", 0, 0, 0.1099]], "relaxed_in": "r²SCAN", "starting_structure": "a calculated one from the Open Quantum Materials Database"}, "ground_state": {"method": "r²SCAN", "program": "dft", "energy_above_hull_meV_per_atom": 0, "band_gap_eV": 0.92, "band_gap_with_spin_orbit_eV": 0.89, "magnetic_order": "none"}, "notes_on_the_results": {"notes": ["With 2% less and more volume (steps of 0.02 in ln V), and the shape and atoms relaxed, the pressure changes by +2.22 and −2.05 GPa, which is a bulk modulus of 107 GPa. Each 1% of volume changes a by 0.47% and c by 0.07%.", "The r²SCAN gap changes by −8 meV when squeezed and by +5 meV when stretched, so dE/d ln V is 0.33 eV and dE/dP is −3.1 meV per GPa.", "The least direct gap changes by −6 meV when squeezed and by +4 meV when stretched, so its dE/d ln V is 0.26 eV and its dE/dP is −2.4 meV per GPa.", "A slope of under 1 eV in the volume is within the method's error, so even its sign is unsure.", "The remaining notes are on the crystal's structure and ground state.", "At its size, the gap in r²SCAN is typically 20 to 40% too narrow, by our tests, and can be under half the real one."]}, "run_times": {"this_property": ["r²SCAN relaxation in a fixed cell, 5 runs (4 atoms, 578 k-points): from 6 s (3 steps) to 12 s (1 step) on 4 vCPUs (AMD EPYC), summing to 41 s.", "r²SCAN single point with band energies, 3 runs (4 atoms, 196 k-points, bands at 40 k-points): 6 s each on 4 vCPUs (AMD EPYC), summing to 18 s.", "Together these used 3.9 vCPU-minutes."]}}